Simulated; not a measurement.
{"series": "Zr(N(CH3)2)3(Cp)* → Zr(cyclo[CCHCHCHCH])(N(CH3)2)3* + H* (Cp is cyclopentadienyl, C5H5), on the clean faces of conductors", "what_changes": "the face", "about": "These values are gathered from the members' own records, and the series may have further members that aren't given here. A pair of members is compared in the methods that have both. The methods disagree on it if two put it in opposite orders, each by more than any stated margin, and it's otherwise too close to tell if one is within that margin. Signs are counted likewise. A percentage is null where the mean size is within the margin. Agreement between methods doesn't show that they're right.", "quantities": [{"quantity": "the reaction's energy, in eV", "methods_and_checks": ["Plane-wave PAW DFT. rev-vdW-DF2 made the structures and vibrations, from starts that learned potentials proposed, and r²SCAN+rVV10, optB88-vdW and RPBE are single points on those structures. optB88-vdW is close kin to rev-vdW-DF2, so their agreement shows little, and RPBE has no dispersion, so it binds large fragments too weakly. A star marks what is adsorbed. Each fragment is alone in its cell on a clean face, where a film that grows is crowded and rough. Energies are electronic, with no zero-point energy unless they say so. Against 9 binding energies of H, O and small molecules on Ru, Rh and Ir, derived from measurements, the mean absolute error was 0.33 eV (29% of the mean size) in rev-vdW-DF2, 0.49 (43%) in r²SCAN+rVV10, 0.33 (29%) in optB88-vdW and 0.29 (25%) in RPBE. In rev-vdW-DF2, all of them were too strong. RPBE's error is mostly that of NH₃ and two alkanes, which it binds too weakly or not at all. In rev-vdW-DF2, 7 differences between them of over 0.2 eV (0.61 on average) were 25% off, and 100% had the right sign. So rev-vdW-DF2 missed our pass mark (0.2 eV and 25%, with differences under 50% off and 85% right in sign). Trends between faces are barely tested. No measured case had a halogen, a precursor or a large ligand, or was on Mo or a compound. In all 26 whole reactions that were checked against tabulated enthalpies (of metal halides, carbonyls and RuO₄), all four methods put the way from the gaseous precursor to the film too far uphill, by a mean 1.6 to 1.9 eV a molecule (47% to 57% of the mean size). Their spread doesn't show this error, and how it's shared among the steps is unknown."], "members": [{"member": "D0₂₃-ZrAl₃(110)", "note": "Zr(N(CH3)2)3(Cp)* is taken as it lands from the gas, with no full bond from its Zr to the slab. A form with one may be much lower, and may be the one in which it lands on another face.", "rev-vdW-DF2": -0.5, "r²SCAN+rVV10": -0.48, "optB88-vdW": -0.49, "RPBE": -0.34}, {"member": "ZrSi₂(021)", "note": "Zr(N(CH3)2)3(Cp)* is taken as it lands from the gas, with no full bond from its Zr to the slab. A form with one may be much lower, and may be the one in which it lands on another face.", "rev-vdW-DF2": -1.14, "r²SCAN+rVV10": -1.29, "optB88-vdW": -1.01, "RPBE": -0.36}], "agreement": {"margin": 0.05, "all methods but RPBE": {"on_each_member's_sign": {"agree": 2, "disagree": 0}, "on_each_pair's_order": {"agree": 1, "disagree": 0}}, "all methods": {"on_each_member's_sign": {"agree": 2, "disagree": 0}, "on_each_pair's_order": {"agree": 0, "disagree": 0, "too_close_to_tell": 1}}, "r²SCAN+rVV10 against rev-vdW-DF2": {"on_each_member's_sign": {"agree": 2, "disagree": 0}, "on_each_pair's_order": {"agree": 1, "disagree": 0}, "mean_difference": -0.065, "mean_absolute_difference_as_percent_of_the_mean_size": 10.4, "mean_absolute_difference_in_changes_between_members_as_percent_of_their_mean_size": 26.6}, "optB88-vdW against rev-vdW-DF2": {"on_each_member's_sign": {"agree": 2, "disagree": 0}, "on_each_pair's_order": {"agree": 1, "disagree": 0}, "mean_difference": 0.07, "mean_absolute_difference_as_percent_of_the_mean_size": 8.5, "mean_absolute_difference_in_changes_between_members_as_percent_of_their_mean_size": 18.7}, "RPBE against rev-vdW-DF2": {"on_each_member's_sign": {"agree": 2, "disagree": 0}, "on_each_pair's_order": {"agree": 0, "disagree": 0, "too_close_to_tell": 1}, "mean_difference": 0.47, "mean_absolute_difference_as_percent_of_the_mean_size": 57.3, "mean_absolute_difference_in_changes_between_members_as_percent_of_their_mean_size": 96.9}}}, {"quantity": "the barrier, as the rise from the reactants to the highest of them, the top and the products, in eV", "methods_and_checks": ["Plane-wave PAW DFT. rev-vdW-DF2 made the structures and vibrations, from starts that learned potentials proposed, and r²SCAN+rVV10, optB88-vdW and RPBE are single points on those structures. optB88-vdW is close kin to rev-vdW-DF2, so their agreement shows little, and RPBE has no dispersion, so it binds large fragments too weakly. A star marks what is adsorbed. Each fragment is alone in its cell on a clean face, where a film that grows is crowded and rough. Energies are electronic, with no zero-point energy unless they say so. Against 15 barriers of small molecules on Ru, Rh, Ir and NiAl, derived from measurements (three are those of functionals that match molecular beams, one of them RPBE), the mean absolute error was 0.41 eV (46% of the mean size) in rev-vdW-DF2, 0.50 (55%) in r²SCAN+rVV10, 0.35 (39%) in optB88-vdW and 0.16 (18%) in RPBE. On average rev-vdW-DF2 put the 7 from the gas 0.56 eV (77%) too low, the 5 splittings on the surface 0.29 eV (31%) too low and the 3 recombinations 0.28 eV (22%) too high. In rev-vdW-DF2, 29 differences between them of over 0.2 eV (0.87 on average) were 58% off, and 86% had the right sign. So rev-vdW-DF2 missed our pass mark (0.2 eV and 25%, with differences under 50% off and 85% right in sign). RPBE met it. Trends between faces are barely tested. No measured case had a halogen, a precursor or a large ligand, or was on Mo or a silicide. In all 26 whole reactions that were checked against tabulated enthalpies (of metal halides, carbonyls and RuO₄), all four methods put the way from the gaseous precursor to the film too far uphill, by a mean 1.6 to 1.9 eV a molecule (47% to 57% of the mean size). Their spread doesn't show this error, and how it's shared among the steps is unknown."], "members": [{"member": "D0₂₃-ZrAl₃(110)", "note": "Zr(N(CH3)2)3(Cp)* is taken as it lands from the gas, with no full bond from its Zr to the slab. A form with one may be much lower, and may be the one in which it lands on another face.", "rev-vdW-DF2": 1.08, "r²SCAN+rVV10": 1.18, "optB88-vdW": 1.09, "RPBE": 0.83}, {"member": "ZrSi₂(021)", "note": "Zr(N(CH3)2)3(Cp)* is taken as it lands from the gas, with no full bond from its Zr to the slab. A form with one may be much lower, and may be the one in which it lands on another face.", "rev-vdW-DF2": 0.52, "r²SCAN+rVV10": 0.52, "optB88-vdW": 0.64, "RPBE": 1.09}], "agreement": {"margin": 0.05, "all methods but RPBE": {"on_each_member's_sign": {"agree": 2, "disagree": 0}, "on_each_pair's_order": {"agree": 1, "disagree": 0}}, "all methods": {"on_each_member's_sign": {"agree": 2, "disagree": 0}, "on_each_pair's_order": {"agree": 0, "disagree": 1}}, "r²SCAN+rVV10 against rev-vdW-DF2": {"on_each_member's_sign": {"agree": 2, "disagree": 0}, "on_each_pair's_order": {"agree": 1, "disagree": 0}, "mean_difference": 0.05, "mean_absolute_difference_as_percent_of_the_mean_size": 6.2, "mean_absolute_difference_in_changes_between_members_as_percent_of_their_mean_size": 17.9}, "optB88-vdW against rev-vdW-DF2": {"on_each_member's_sign": {"agree": 2, "disagree": 0}, "on_each_pair's_order": {"agree": 1, "disagree": 0}, "mean_difference": 0.065, "mean_absolute_difference_as_percent_of_the_mean_size": 8.1, "mean_absolute_difference_in_changes_between_members_as_percent_of_their_mean_size": 19.6}, "RPBE against rev-vdW-DF2": {"on_each_member's_sign": {"agree": 2, "disagree": 0}, "on_each_pair's_order": {"agree": 0, "disagree": 1}, "mean_difference": 0.16, "mean_absolute_difference_as_percent_of_the_mean_size": 51.3, "mean_absolute_difference_in_changes_between_members_as_percent_of_their_mean_size": 146.4}}}]}